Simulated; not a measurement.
{"formula": "C8H8Br2CdN2S2", "space_group": "P-1", "property": "electric field gradients and quadrupole couplings", "method": {"name": "r²SCAN+rVV10", "program": "dft", "known_error": "In our tests on 74 crystals, 83 quadrupole couplings of various elements lay typically 10% from the measured ones, and within 25% four times in five, though small ones can be far off."}, "notes": ["The gradients are for atoms at rest. Vzz is the tensor's principal value of largest size. A coupling is the size of eQVzz/h, for the isotope's tabulated quadrupole moment Q (Stone, IAEA, INDC(NDS)-0833, 2021). A site's number counts its element's sites in the structure's order.", "Our tests had no ²H, and no ¹⁴N in a molecule. Where water or a CH₃, NH₃ or NH₄ group turns, a measured coupling is an average, and can be far smaller.", "The remaining notes are on the crystal's structure and ground state.", "The gap in r²SCAN+rVV10 is typically 20 to 30% too narrow, by our tests."], "values": {"sites": {"N1": {"Vzz_1e21_V_per_m2": -6.04, "asymmetry": 0.26, "isotope": "14N", "quadrupole_coupling_size_MHz": 2.99, "highest_NQR_line_MHz": 2.43}, "N2": {"Vzz_1e21_V_per_m2": -5.65, "asymmetry": 0.33, "isotope": "14N", "quadrupole_coupling_size_MHz": 2.79, "highest_NQR_line_MHz": 2.32}, "H1": {"Vzz_1e21_V_per_m2": 2.7, "asymmetry": 0.04, "isotope": "2H", "quadrupole_coupling_size_MHz": 0.187, "highest_NQR_line_MHz": 0.142}, "H2": {"Vzz_1e21_V_per_m2": 2.78, "asymmetry": 0.05, "isotope": "2H", "quadrupole_coupling_size_MHz": 0.192, "highest_NQR_line_MHz": 0.147}, "H3": {"Vzz_1e21_V_per_m2": 2.75, "asymmetry": 0.05, "isotope": "2H", "quadrupole_coupling_size_MHz": 0.19, "highest_NQR_line_MHz": 0.145}, "H4": {"Vzz_1e21_V_per_m2": 2.79, "asymmetry": 0.08, "isotope": "2H", "quadrupole_coupling_size_MHz": 0.193, "highest_NQR_line_MHz": 0.149}, "H5": {"Vzz_1e21_V_per_m2": 2.86, "asymmetry": 0.09, "isotope": "2H", "quadrupole_coupling_size_MHz": 0.197, "highest_NQR_line_MHz": 0.153}, "H6": {"Vzz_1e21_V_per_m2": 2.74, "asymmetry": 0.04, "isotope": "2H", "quadrupole_coupling_size_MHz": 0.189, "highest_NQR_line_MHz": 0.144}, "H7": {"Vzz_1e21_V_per_m2": 2.78, "asymmetry": 0.04, "isotope": "2H", "quadrupole_coupling_size_MHz": 0.192, "highest_NQR_line_MHz": 0.146}, "H8": {"Vzz_1e21_V_per_m2": 2.69, "asymmetry": 0.04, "isotope": "2H", "quadrupole_coupling_size_MHz": 0.186, "highest_NQR_line_MHz": 0.141}, "Cd": {"Vzz_1e21_V_per_m2": -4.86, "asymmetry": 0.29}, "C1": {"Vzz_1e21_V_per_m2": 1.39, "asymmetry": 0.22}, "C2": {"Vzz_1e21_V_per_m2": -2.46, "asymmetry": 0.31}, "C3": {"Vzz_1e21_V_per_m2": -1.73, "asymmetry": 0.33}, "C4": {"Vzz_1e21_V_per_m2": -1.93, "asymmetry": 0.43}, "C5": {"Vzz_1e21_V_per_m2": -1.64, "asymmetry": 0.17}, "C6": {"Vzz_1e21_V_per_m2": -2.24, "asymmetry": 0.32}, "C7": {"Vzz_1e21_V_per_m2": -2.16, "asymmetry": 0.38}, "C8": {"Vzz_1e21_V_per_m2": 1.2, "asymmetry": 0.06}, "S1": {"Vzz_1e21_V_per_m2": 15.1, "asymmetry": 0.31, "isotope": "33S", "quadrupole_coupling_size_MHz": 25.3, "highest_NQR_line_MHz": 12.8}, "S2": {"Vzz_1e21_V_per_m2": 15.1, "asymmetry": 0.29, "isotope": "33S", "quadrupole_coupling_size_MHz": 25.4, "highest_NQR_line_MHz": 12.9}, "Br1": {"Vzz_1e21_V_per_m2": -16.6, "asymmetry": 0.34, "Vzz_axis": "towards a neighbouring H", "isotope": "79Br", "quadrupole_coupling_size_MHz": 124, "highest_NQR_line_MHz": 63.0}, "Br2": {"Vzz_1e21_V_per_m2": -15.5, "asymmetry": 0.27, "Vzz_axis": "at 89° to its shortest bond (to Cd)", "isotope": "79Br", "quadrupole_coupling_size_MHz": 116, "highest_NQR_line_MHz": 58.6}}}, "structure": {"cell": {"a": 7.046, "b": 9.558, "c": 10.312, "alpha": 112.46, "beta": 105.51, "gamma": 93.35}, "sites": [["N", "2i", 0.2266, 0.3123, 0.2114], ["N", "2i", 0.2548, 0.1426, 0.9282], ["H", "2i", 0.0586, 0.5549, 0.3865], ["H", "2i", 0.2494, -0.0142, 0.5747], ["H", "2i", 0.2409, 0.5634, 0.5484], ["H", "2i", 0.2421, 0.8329, 1.0066], ["H", "2i", 0.2772, -0.0079, 0.2687], ["H", "2i", 0.1403, 0.149, 0.6523], ["H", "2i", 0.3132, 0.6172, 0.4187], ["H", "2i", 0.4021, 0.1664, 0.7047], ["Cd", "2i", 0.25, 0.409, 0.0267], ["C", "2i", 0.2102, 0.5375, 0.4315], ["C", "2i", 0.2304, 0.3766, 0.3499], ["C", "2i", 0.2447, 0.1598, 0.1687], ["C", "2i", 0.2627, 0.1069, 0.2767], ["C", "2i", 0.2487, 0.0704, 0.02], ["C", "2i", 0.2486, 0.9155, 0.9589], ["C", "2i", 0.2579, 0.0456, 0.7981], ["C", "2i", 0.2627, 0.0878, 0.6747], ["S", "2i", 0.2583, 0.2517, 0.4351], ["S", "2i", 0.256, 0.8605, 0.7834], ["Br", "2i", 0.1496, 0.6866, 0.1643], ["Br", "2i", 0.3445, 0.5103, 0.825]], "relaxed_in": "r²SCAN+rVV10", "starting_structure": "a measured one from the Crystallography Open Database"}, "ground_state": {"method": "r²SCAN+rVV10", "program": "dft", "energy_above_hull_meV_per_atom": 222, "magnetic_order": "none"}, "notes_on_the_results": {"notes": ["By Löwdin's projections, Br1's p orbital along the axis of Vzz holds 1.95 electrons, and the two across it 1.86 each on average; Br2's p orbital along the axis of Vzz holds 1.96 electrons, and the two across it 1.86 each on average. These counts move charge from anions to cations, so they compare only between sites with like neighbours, and to about 0.03 electron. In our tests an imbalance of under 0.2 electron followed the gradient poorly."]}, "run_times": {"this_property": ["r²SCAN+rVV10 single point with electric field gradients (46 atoms, 80 k-points): 32 s on 16 vCPUs (AMD EPYC).", "r²SCAN+rVV10 single point (46 atoms, 80 k-points): 39 s on 16 vCPUs (AMD EPYC).", "Together these used 19 vCPU-minutes."]}}